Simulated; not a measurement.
{"formula": "GeSb4Te6S", "space_group": "P-3m1", "property": "effective masses", "method": {"name": "r²SCAN+rVV10 without spin–orbit coupling or phonons, as the bare bands' conductivity masses, averaged over each edge's carriers at 300 K", "program": "The DFT code and BoltzTraP2 26.3.1", "known_error": "In our tests on two lead chalcogenides, of whose gaps spin–orbit coupling takes much, masses without it were about four times the measured ones or more."}, "notes": ["A carrier's mass is the harmonic mean over directions.", "The distance to the next band is the least at one k-point, among the states within 0.1 eV of the edge.", "Coordinates of k are in the reciprocal axes of the conventional cell.", "The remaining notes are on the crystal's structure and ground state.", "Without spin–orbit coupling, a narrow gap in r²SCAN+rVV10 of a compound of Sb, Te, Hg or Tl can be too wide as well as too narrow.", "With spin–orbit coupling a gap in r²SCAN+rVV10 is usually too narrow, so it needn't be nearer the real one than the gap without."], "caution": "Some of these results are doubtful; see the notes after them.", "values": {"electron_mass_mₑ": 0.22, "electron_masses_by_direction_mₑ": {"in the ab plane": 0.17, "along c": 0.49}, "electron_density_of_states_mass_mₑ": 0.58, "effective_density_of_conduction_states_at_300_K_per_cm3": 1.1e+19, "conduction_bottom_at": "near k = (0, 0.04, 0.11)", "distance_to_the_next_conduction_band_eV": 0.11, "hole_mass_mₑ": 0.13, "hole_masses_by_direction_mₑ": {"in the ab plane": 0.1, "along c": 0.35}, "hole_density_of_states_mass_mₑ": 0.13, "effective_density_of_valence_states_at_300_K_per_cm3": 1.2e+18, "valence_top_at": "A", "distance_to_the_next_valence_band_eV": 0.35}, "structure": {"cell": {"a": 4.217, "c": 23.745}, "sites": [["Ge", "1a", 0, 0, 0], ["Sb", "2d", "1/3", "2/3", 0.1566], ["Sb", "2d", "1/3", "2/3", 0.4313], ["Te", "2c", 0, 0, 0.229], ["Te", "2d", "1/3", "2/3", 0.6412], ["Te", "2d", "1/3", "2/3", 0.9288], ["S", "1b", 0, 0, 0.5]], "relaxed_in": "r²SCAN+rVV10", "starting_structure": "a calculated one, made by putting other elements into a structure from the Materials Project or the Crystallography Open Database and relaxing it with the learned potential PET-OMat"}, "ground_state": {"method": "r²SCAN+rVV10", "program": "dft", "energy_above_hull_meV_per_atom": 18, "magnetic_order": "none"}, "notes_on_the_results": {"notes": ["Spin–orbit coupling, which is left out, takes much of HSE06's gap, so the real masses may be far from these, and even several times lighter.", "Spin–orbit coupling may invert these bands, which would make these masses false."]}, "run_times": {"this_property": ["r²SCAN+rVV10 single point with band energies, 6 runs (12 atoms, 144 k-points): from 10 s (bands at 28 k-points) to 31 s (bands at 320 k-points) on 16 vCPUs (AMD EPYC), summing to 2.2 min.", "BoltzTraP2, band interpolation and Boltzmann transport (12 atoms, 8 bands, 577 irreducible k-points): 30 s on 4 vCPUs (AMD EPYC).", "Together these used 38 vCPU-minutes."]}}